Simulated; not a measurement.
{"formula": "GaSbO3", "space_group": "Cc", "property": "spin–orbit splittings at the band edges", "method": {"name": "r²SCAN with spin–orbit coupling", "program": "dft", "known_error": "In our tests on 11 semiconductors with no atom heavier than tellurium, r²SCAN's split-off energies were typically 5% under the measured ones (in Carrier and Wei, arXiv:cond-mat/0403409), while its gaps are usually too narrow, and its spin splittings have had only one test against measurement (Sakano et al., arXiv:1205.3005)."}, "notes": ["The bands, and so the gap, were made self-consistent with spin–orbit coupling, with no atom moved.", "Coordinates of k are in the reciprocal axes of the conventional cell.", "The remaining notes are on the crystal's structure and ground state.", "The gap in r²SCAN is typically 20 to 30% too narrow, by our tests."], "values": {"r²SCAN_gap_without_the_coupling_eV": 2.69, "r²SCAN_gap_with_the_coupling_eV": 2.67, "valence_top_at": "near k = (0, 0.67, 0)", "conduction_bottom_at": "near k = (0.96, 0, 0)", "valence_spin_splitting_meV": 10, "conduction_spin_splitting_meV": 9, "conduction_spin_splitting_coefficient_α_eV_Å": 0.18}, "structure": {"cell": {"a": 10.311, "b": 5.577, "c": 5.549, "beta": 111.82}, "sites": [["Ga", "4a", 0, 0.1731, 0], ["Sb", "4a", 0.2072, 0.3154, 0.633], ["O", "4a", 0.0574, 0.085, 0.3465], ["O", "4a", 0.0766, 0.4371, 0.9093], ["O", "4a", 0.3078, 0.3545, 0.3731]], "relaxed_in": "r²SCAN", "starting_structure": "a calculated one from the Alexandria database"}, "ground_state": {"method": "r²SCAN", "program": "dft", "energy_above_hull_meV_per_atom": 67, "magnetic_order": "none"}, "notes_on_the_results": {"notes": ["Without the coupling, neither edge is a threefold level that lies clear of the other bands, so no split-off energy is given.", "Spins at the valence edge: the band's two branches lie 9.9 meV apart. The edge is a valley away from the k-points at which time reversal makes them meet, so it has no linear coefficient.", "Spins at the conduction edge: the band's two branches lie 9.3 meV apart. The edge lies 0.027 Å⁻¹ from the zone-boundary point k = (1, 0, 0), where time reversal makes them meet, and 2.0 meV lower than the band there. Near that point they part by 2αk, with a linear coefficient α of 0.18 eV Å roughly along [3 0 1], 0.06 along [0 1 0], and next to nothing at right angles to both. The spins mix Rashba's pattern with Dresselhaus's. Their component along any one axis makes up at most 88% of their squared length, with each direction of k weighted by its splitting squared. Rashba's pattern makes up 53% of the spins' squared length, with the same weights."]}, "run_times": {"this_property": ["r²SCAN+SOC single point with band energies (10 atoms, 60 k-points, with a search for the band edges over many further k-points): 27 s on 16 vCPUs (AMD EPYC)."]}}